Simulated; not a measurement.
{"film": "amorphous InGaZnO₄ (cooled at 3 K/ps)", "defect": "one N in place of an O", "series": "N atoms in place of O in amorphous InGaZnO₄ (cooled at 3 K/ps), from site to site", "method": "Plane-wave PAW DFT in our DFT code, at the one k-point (¼, ¼, ¼) and at the film's own fixed lattice. r²SCAN found the structures, with the middle of a smooth cutoff at 330 eV in the searches and then at 540 eV. HSE06, DD-PBE0 and HISS are single points at those structures, at 510 eV. DD-PBE0 has 1/ε∞ = 0.275 of exact exchange, by the film's calculated ε∞, and HISS is a double range-separated hybrid. An even number of electrons was relaxed without spin, and then tested for a lower magnetic state in r²SCAN, but not in the hybrids. \"HSE06, relaxed\" is no single point, but has each structure converged again in HSE06. At each charge DFT relaxed starting structures about the site. Where a first round of those gave a form of the wanted sort, with an even number of electrons, a learned potential proposed more. The lowest form of that sort was taken, which needn't be the lowest in the cell. Where hops were searched, it then settled, step by step, into any lower minimum that it reaches with its charge kept, either over less than 0.2 eV or, if that minimum is no hop away, by a way no higher than its lowest hop. The film wasn't annealed about it. At −1 it's the ion N³⁻ at the chosen O's site, or within 2.5 Å of it. At 0 that N has one hole, and at +1 it's bonded to a neighbouring O, wherever the two then lie. A lone N with two holes, or one that is bonded to several O, wasn't searched. A single hole counts as trapped if two atoms have at least 0.45 of its spin in r²SCAN, by Hirshfeld's moments. r²SCAN tends to spread a hole, and to distort the film too little about it. It may find none where a hybrid would, and the hybrids' single points may bind one too weakly. That, or a missed form, would make the correlation energy U too low. A formation energy has the Fermi level at the same method's conduction edge, counts N from ½N₂ and O from ½O₂ at rest, and has Kumagai and Oba's correction for a charge's images. A level (q/q′) is the Fermi level at which those charges' lowest forms tie. Unless they say otherwise, levels are counted from the same method's conduction edge in the perfect cell, with its atoms at rest, so a positive one is in the band. The valence edge is that cell's highest filled level, and a level under it means that the holes would rather be in the band. Two charges' forms may lie at different places, and what is calculated from both then includes the energy of that move. The edges are from a 2×2×2 mesh through Γ. Electrons that spread over more than a quarter of the atoms are the band's, and give no value. Atoms' charges and spins, lengths and harmonic wavenumbers are r²SCAN's, the last with all but the defect's own atoms held. A free energy adds the ideal gases, those atoms' modes and an O₂'s spin states, less the chosen O's three modes for each O of the film that those atoms include or replace, and no other change in the film's vibrations or edges. To see whether the glass itself had relaxed, each of r²SCAN's forms was undone and relaxed, which can miss a gain. A form one hop away wasn't, and may include one. It's the end of a hop that was recorded, and others may end lower. In, Ga and Zn count as bonded to O, F or N within 2.65, 2.35 and 2.5 Å, and to Cl within 0.35 more. Two anions are bonded within 2.1 Å, or 2.3 with Cl. A metal's count of O leaves out an added O₂. Its bond to O is broken or made if it passes that length by 0.15 Å on both sides. Coordinates are in Å from the middle of the defect's anions, or from the O that has most of a lone hole, as are a form's distances to the chosen site and to other forms. The film's change leaves out any atom that is added or taken out, with its bonds.", "film's_making": "The film is modelled by 8 cubic, periodic and stoichiometric cells of 168 atoms, with no surface and no hydrogen of their own. A learned potential cooled each from a melt, at 3 K/ps from 1,900 to 700 K, at no pressure. r²SCAN relaxed the cells to zero pressure, though a cube keeps a shear stress of about 1 GPa, and aged them: it put a vacancy (neutral, and +2) or a proton at each O, or a hydride beside each metal atom, relaxed, undid that and relaxed again, and kept any form that was over 0.04 eV lower with no O–O or metal–metal bond. A wider search can still find lower ones. A sputtered or ALD film isn't made so, and its structure may differ.", "known_errors": "At 30 sites of ten such defects in three compositions, r²SCAN's search was repeated with up to twice the starts and other random shakes. Of their 55 forms, 51 kept their energy within 0.05 eV. The other four differed by 0.3 to 0.5 eV (20 to 35% of r²SCAN's mean gap), two each way, so a search can miss a lower form. In cells four times as large, relaxed again in r²SCAN at the lower cutoff and with no new search, 55 formation energies moved by 0.13 eV, and 39 levels by 0.12 (root mean squares; both about 9% of that gap). Those of charged added O, of two holes and of two trapped electrons moved by up to 0.5. At the same structures, 16 r²SCAN levels differed in VASP by 0.04 eV, and 47 formation energies by 0.08 (root mean squares; 3 and 6% of that gap). From each method's conduction edge, 27 two-electron levels of added O, and of N, F or Cl in an O's place, lay on average 0.60 eV higher in r²SCAN than in the RPA with G₀W₀'s edge, and 0.42 higher in HSE06 (20 and 14% of G₀W₀'s gap). DD-PBE0's and HISS's differed from the RPA's by 2 and 4% of it (root mean squares).", "lab_check": "No energy or level of this defect in an amorphous film was compared with a measurement, so those and their trends with composition are unchecked. In crystals, the enthalpies of making Zn₃N₂, GaN and InN from their metals' oxides and N₂, with O₂ given off, were compared with measured ones, at 298 K and with r²SCAN's harmonic modes. HSE06's were 8% too low (0.39 eV for each N; a root mean square), which misses our bar of 0.2 eV, DD-PBE0's 8%, r²SCAN's 6% and HISS's 3%. HSE06's changes between metals were off by 22% of the measured changes, within our bar of 50%. In crystalline ZnO, the (0/−1) level's depth under the conduction edge was compared with a measured optical threshold. HSE06's was 45% too shallow (0.95 eV), which misses our bar of 0.3 eV, r²SCAN's 72%, DD-PBE0's 30% and HISS's 27%, though a threshold can overstate a level's depth. There HSE06 puts most of the neutral form's hole on N, as is observed. The level's change between oxides is unchecked. HSE06's gap of amorphous InGaZnO₄ is 21% under measured ones, and DD-PBE0's and HISS's are 8 to 9% over.", "cell": {"atoms": "In24 Ga24 Zn24 O96", "side_Å": 12.95, "film's_density_g/cm³": 5.88}, "site": "cell 2, site 154 (InGa2), an O that was chosen at random, apart from its cell's others", "that_O_in_the_perfect_film": {"its_metals_(and_how_many_O_each_has)": "Ga at 1.84 Å (4 O), Ga at 1.86 Å (4 O), In at 2.20 Å (6 O)", "Bader_charge_e": -1.32, "electron's_potential_energy_over_the_mean_at_O_eV": -0.48, "atoms_within_3.5_Å_of_it_xyz": "O 0.00 0.00 0.00; Ga -0.69 1.07 -1.33; Ga -0.27 -1.81 -0.34; In 1.49 0.55 1.53; O -2.52 0.90 -1.11; O 1.37 -1.53 2.08; O -1.58 -1.96 -1.60; O -0.06 0.47 -2.96; O 1.36 -2.62 -0.73; In -2.92 0.51 0.95; O 1.48 2.62 0.90; O 3.18 0.15 0.42; O -0.55 2.93 -1.24; O -0.90 -2.96 1.01; O -2.03 -0.45 2.53; O 0.29 1.05 3.21"}, "cell's_gap_eV": {"r²SCAN": 1.56, "HSE06": 2.73, "DD-PBE0": 3.67, "HISS": 3.66, "HSE06, relaxed": 2.78}, "calculated_static_permittivity_in_the_correction": 12.8, "charges": [{"charge": "+1", "starting_structures": "33", "it_is": "N bonded to an O", "bonds": ["O–N at 1.535 Å"], "its_anions": [{"atom": "O", "its_metals_(and_how_many_O_each_has)": "In at 2.16 Å (5 O), In at 2.17 Å (5 O)", "Bader_charge_e": -0.87}, {"atom": "N", "its_metals_(and_how_many_O_each_has)": "Ga at 1.89 Å (3 O), Ga at 1.91 Å (3 O), In at 2.23 Å (5 O)", "Bader_charge_e": -0.97}], "from_the_chosen_site_Å": 1.01, "film's_change": {"furthest_move": "O by 1.72 Å", "move_over_0.5_Å": "5 O, 1 In and 1 Zn", "bonds_broken": "2 In–O and 1 Zn–O", "bonds_made": "1 Zn–O"}, "atoms_within_3.5_Å_xyz": "O 0.75 0.07 -0.16; N -0.75 -0.07 0.16; In 0.46 0.61 1.92; Ga -1.64 1.07 -1.06; Ga -1.26 -1.88 -0.18; In 2.18 -1.47 -0.62; O 0.36 -2.76 -0.51; O 0.56 -1.45 2.41; Ga 0.89 0.59 -2.72; O 0.62 2.61 1.18; O -1.04 0.52 -2.73; O 1.28 2.15 -1.85; O 1.70 -1.06 -2.57; O -1.51 2.94 -0.91", "its_own_atoms'_wavenumbers_cm⁻¹": [817, 685, 538, 430, 308, 287], "highest_filled_Kohn–Sham_level,_where_it's_over_the_valence_edge_and_lies_at_the_defect,_from_the_conduction_edge_eV": {"HSE06": -2.44, "DD-PBE0": -3.37, "HISS": -3.36, "HSE06, relaxed": -2.38}, "formation_energy_eV": {"r²SCAN": 5.74, "HSE06": 5.91, "DD-PBE0": 6.37, "HISS": 6.67, "HSE06, relaxed": 5.91}, "of_which_the_images'_correction_in_r²SCAN_eV": 0.08, "to_add_for_a_free_energy_eV": {"against": "1 bar of N₂ and 0.2 bar of O₂"}}, {"charge": "0", "starting_structures": "7, of which 1 shared their charge with a band, or had no bond to hold it", "its_anions": [{"atom": "N", "its_metals_(and_how_many_O_each_has)": "Ga at 1.89 Å (3 O), Ga at 1.91 Å (3 O), In at 2.21 Å (5 O)", "Bader_charge_e": -1.16, "spin": 0.78}], "atoms_with_at_least_0.1_of_the_hole's_spin": [{"atom": "N", "its_metals_(and_how_many_O_each_has)": "Ga at 1.89 Å (3 O), Ga at 1.91 Å (3 O), In at 2.21 Å (5 O)", "Bader_charge_e": -1.16, "spin": 0.78, "is_the_defect's_own_atom": true}], "from_the_chosen_site_Å": 0.05, "film's_change": {"furthest_move": "O by 0.12 Å"}, "atoms_within_3.5_Å_xyz": "N 0.00 0.00 0.00; Ga -0.76 1.10 -1.33; Ga -0.36 -1.84 -0.34; In 1.43 0.55 1.58; O -2.59 0.87 -1.11; O 1.34 -1.55 2.14; O -0.14 0.50 -2.98; O 1.29 -2.64 -0.73; O -1.67 -2.03 -1.60; O 1.44 2.64 0.92; O 3.12 0.13 0.46; O -2.03 -0.44 2.46; In -3.06 0.52 0.94; O -0.64 2.97 -1.23; O -0.96 -2.98 1.02; O 0.22 1.09 3.25", "formation_energy_eV": {"r²SCAN": 4.59, "HSE06": 4.66, "DD-PBE0": 4.66, "HISS": 4.7, "HSE06, relaxed": 4.66}}, {"charge": "−1", "starting_structures": "25", "it_is": "a nitride ion", "its_anions": [{"atom": "N", "its_metals_(and_how_many_O_each_has)": "Ga at 1.87 Å (3 O), Ga at 1.89 Å (3 O), In at 2.15 Å (4 O), In at 2.34 Å (5 O)", "Bader_charge_e": -1.6}], "from_the_chosen_site_Å": 0.47, "film's_change": {"furthest_move": "In by 0.34 Å", "bonds_made": "1 In–O"}, "atoms_within_3.5_Å_xyz": "N 0.00 0.00 0.00; Ga -0.35 1.03 -1.51; Ga 0.04 -1.82 -0.50; In 1.71 0.46 1.22; In -2.20 0.35 0.74; O -2.23 0.99 -1.37; O -1.21 -2.03 -1.84; O 1.77 -1.62 1.88; O -1.76 -0.58 2.55; O -0.56 -3.04 0.82; O 0.32 0.45 -3.16; O 1.79 2.58 0.76; O 1.70 -2.64 -0.92; O -0.17 2.91 -1.47; O 0.77 0.72 3.13", "its_own_atoms'_wavenumbers_cm⁻¹": [714, 634, 409], "highest_filled_Kohn–Sham_level,_where_it's_over_the_valence_edge_and_lies_at_the_defect,_from_the_conduction_edge_eV": {"HSE06": -2.33, "DD-PBE0": -3.25, "HISS": -3.17, "HSE06, relaxed": -2.39}, "formation_energy_eV": {"r²SCAN": 3.6, "HSE06": 3.41, "DD-PBE0": 3.04, "HISS": 3.27, "HSE06, relaxed": 3.38}, "of_which_the_images'_correction_in_r²SCAN_eV": 0.12, "to_add_for_a_free_energy_eV": {"against": "1 bar of N₂ and 0.2 bar of O₂", "100 °C": -0.04}}], "between_the_charges'_forms_in_r²SCAN_Å": {"+1 and 0": 1.0, "+1 and −1": 1.5, "0 and −1": 0.5}, "levels_from_the_conduction_edge_eV": {"(+1/−1)": {"r²SCAN": -1.07, "HSE06": -1.25, "DD-PBE0": -1.66, "HISS": -1.7, "HSE06, relaxed": -1.27}, "(+1/0)": {"r²SCAN": -1.14, "HSE06": -1.25, "DD-PBE0": -1.71, "HISS": -1.97, "HSE06, relaxed": -1.26}, "(0/−1)": {"r²SCAN": -0.99, "HSE06": -1.25, "DD-PBE0": -1.62, "HISS": -1.43, "HSE06, relaxed": -1.28}}, "those_levels_over_the_valence_edge_eV": {"(+1/−1)": {"r²SCAN": 0.49, "HSE06": 1.48, "DD-PBE0": 2.01, "HISS": 1.96, "HSE06, relaxed": 1.51}, "(+1/0)": {"r²SCAN": 0.42, "HSE06": 1.48, "DD-PBE0": 1.97, "HISS": 1.69, "HSE06, relaxed": 1.52}, "(0/−1)": {"r²SCAN": 0.57, "HSE06": 1.48, "DD-PBE0": 2.05, "HISS": 2.23, "HSE06, relaxed": 1.49}}, "correlation_energy_U,_the_second_electron's_level_less_the_first's_eV": {"r²SCAN": 0.15, "HSE06": 0.0, "DD-PBE0": 0.09, "HISS": 0.54, "HSE06, relaxed": -0.03}, "stablest_of_these_charges_at_the_conduction_edge,_before_any_hop": {"r²SCAN": "−1", "HSE06": "−1", "DD-PBE0": "−1", "HISS": "−1", "HSE06, relaxed": "−1"}, "those_methods_agree_on_it": true, "formation_energy_of_this_site's_bare_vacancy,_before_any_settling_elsewhere,_by_charge_eV": {"+2": {"r²SCAN": 5.63, "HSE06": 6.05, "DD-PBE0": 6.94, "HISS": 7.39, "HSE06, relaxed": 6.1}, "0": {"r²SCAN": 4.4, "HSE06": 4.22, "DD-PBE0": 4.27, "HISS": 4.63, "HSE06, relaxed": 4.22}}, "energy_of_filling_it_from_½N₂,_with_electrons_at_the_conduction_edge_eV": {"from charge 0 to −1": {"r²SCAN": -0.8, "HSE06": -0.81, "DD-PBE0": -1.23, "HISS": -1.36, "HSE06, relaxed": -0.84}, "from charge +2 to −1": {"r²SCAN": -2.03, "HSE06": -2.65, "DD-PBE0": -3.9, "HISS": -4.12, "HSE06, relaxed": -2.73}}, "notes": ["At charge +1, the film doesn't go back once the defect is undone, but in r²SCAN stays 0.09 eV over where it began."], "note_on_the_runs": "A run of rough relaxations has up to four, with the time of all and the steps of the longest.", "run_times": ["rough r²SCAN relaxations of a search, in our DFT code, 32 runs (168 atoms): 93 to 1,825 s each on 4 vCPUs (AMD EPYC, Intel Xeon).", "relaxations with a learned potential, and not DFT, 2 runs (168 atoms): 7 s each on one shared H100.", "r²SCAN relaxation and single point, in our DFT code, 5 runs (168 atoms): 199 to 389 s each on 8 vCPUs (AMD EPYC, AMD EPYC 9755, Intel Xeon).", "single points in HSE06, DD-PBE0, HISS, with the search for lower states, in our DFT code, 3 runs (168 atoms): 39 to 113 s each on one H100.", "HSE06 relaxation and single point, in our DFT code, 3 runs (168 atoms): 25 to 52 s each on one H100.", "r²SCAN force constants by finite differences, in our DFT code, 3 runs (168 atoms): 287 to 788 s each on 8 vCPUs (AMD EPYC, AMD EPYC 9755, Intel Xeon).", "the molecule N₂ in each method, with its modes, in our DFT code (2 atoms): 189 s on 8 vCPUs (AMD EPYC).", "the molecule O₂ in each method, in our DFT code (2 atoms): 256 s on 8 vCPUs (AMD EPYC).", "rough r²SCAN relaxations of a search, in our DFT code (168 atoms): 53 s on 8 vCPUs (AMD EPYC).", "single points in HSE06, DD-PBE0, HISS, with the search for lower states, in our DFT code (168 atoms): 37 s on one H200.", "HSE06 relaxation and single point, in our DFT code (168 atoms): 25 s on one H200.", "single points in r²SCAN, HSE06, DD-PBE0, HISS, with the search for lower states, in our DFT code (168 atoms): 119 s on one H200.", "single points in HSE06, with the search for lower states, in our DFT code (168 atoms): 41 s on one H200."]}